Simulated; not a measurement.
{"formula": "K2LiAlP2", "space_group": "Ibam", "property": "point defect", "of": {"defect": "Si on Al's site"}, "method": {"name": "HSE06 supercell at one k-point, with the atoms held where r²SCAN left them after a search in PBEsol, and corrected for its size", "program": "VASP 6.6.1, with our DFT code for the band gap and the permittivities, and pydefect 0.10.1 for the correction"}, "notes": ["Charges from +1 to −1 were calculated, in a supercell of 60 atoms whose images lie 12.1 Å apart. There, at one mean-value k-point, away from Γ, VASP relaxed nine defect structures with PBEsol, and then, with r²SCAN, the best at each charge that the defect held. A relaxation stops, often at its first step in the second functional, once it is predicted to gain under 4 meV more in the first or 8 meV in the second, and that gain is counted. One that runs out of steps may have up to 50 meV left. The size correction (after Kumagai and Oba) uses a static permittivity of 8.3 to 11.1 by axis.", "Only the nearest neighbours are listed, so longer bonds may be left out.", "The remaining notes are on the crystal's structure and ground state.", "The gap in r²SCAN is typically 20 to 30% too narrow, by our tests."], "caution": "Some of these results are doubtful; see the notes after them.", "values": {"host_band_gap_eV": 2.64, "stable_charges": [1, 0, -1], "transition_levels": [{"charges": "+1/0", "above_valence_band_eV": null, "below_conduction_band_eV": null}, {"charges": "0/-1", "above_valence_band_eV": null, "below_conduction_band_eV": null}]}, "structure": {"cell": {"a": 6.145, "b": 14.741, "c": 6.092}, "sites": [["K", "8j", 0.2265, 0.1741, 0], ["Li", "4a", 0, 0, 0.25], ["Al", "4b", 0.5, 0, 0.25], ["P", "8j", 0.2207, 0.4114, 0]], "relaxed_in": "r²SCAN", "starting_structure": "a calculated one from the Materials Project"}, "ground_state": {"method": "r²SCAN", "program": "our DFT code", "energy_above_hull_meV_per_atom": 0, "magnetic_order": "none"}, "notes_on_the_results": {"notes": ["VASP then ran HSE06 on three of the defect's structures and on the perfect cell, with the atoms held. Those are the states that were stable in r²SCAN or might become so, and the hybrid hasn't tested any other charge. The valence-band top is the perfect cell's highest level, moved by r²SCAN's step from its k-point to the true top, and the gap of 2.6 eV is HSE06's by our DFT code.", "A carrier is widely spread in the hybrid. In so small a cell its exchange with itself and the size correction then make its level too deep, so that isn't settled.", "As the Fermi level rises through the gap, the defect's charge goes from +1 to 0, then −1. (+1/0) isn't settled, and came out 2.18 eV above the valence-band top and 0.47 eV below the conduction-band bottom. (0/−1) isn't settled, and came out 2.48 eV above the valence-band top and 0.16 eV below the conduction-band bottom.", "Counting from the valence-band top, the study from r²SCAN's energies, in the same gap, has (+1/0) at 2.22 eV; (0/−1) at 2.45 eV.", "At a charge of +1, it has 4 P at 2.29 Å, where Al had 4 P at 2.42 Å. At a charge of 0, with one unpaired electron, it has 4 P at 2.37 Å, where Al had 4 P at 2.42 Å. At a charge of −1, it has 4 P at 2.50 Å, where Al had 4 P at 2.42 Å.", "At a charge of 0 a carrier has a wide orbital, which in so small a cell gains up to 0.09 eV too much by exchange with itself, so it may be bound that much less.", "HSE06 often makes so wide a gap too narrow, by a few tenths of an eV or, in the widest, by over 2 eV, so levels may lie further from one edge or both than is given, and one just inside the true gap may be missed."], "on_the_method": {"known_error": "Twenty donors' levels were 0.13 eV from measured ones on average, but the eight deeper than 0.1 eV were 0.3 off and the worst 1.2."}}, "run_times": {"this_property": ["Our DFT code, r²SCAN single point (12 atoms, 32 k-points): 4 s on 4 vCPUs (AMD EPYC).", "Our DFT code, HSE06 single point with band energies (12 atoms, 32 k-points, bands at 8 k-points): 2.7 min on 16 vCPUs (Intel Xeon).", "Our DFT code, r²SCAN single point with band energies (12 atoms, 64 k-points, bands at 4 k-points): 10 s on 4 vCPUs (Intel Xeon).", "Our DFT code, r²SCAN DFPT Γ-point phonons, permittivity and Born charges with their ground state (12 atoms, 64 k-points, further k-points of its own for the field's response): 33 s on 4 vCPUs (AMD EPYC).", "pydefect, finite-size charge corrections, 10 runs: 2 to 3 s each on 4 vCPUs (AMD EPYC), summing to 29 s.", "Its runs, timed or not, include those on the perfect crystal, and the semilocal search for the defect's structures."]}}